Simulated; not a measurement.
{"material": "amorphous Zn₆₃Ga₂₂Si₁₅ oxide", "family": "amorphous oxide semiconductors", "design": {"base": "Zn", "second": "Ga", "second_percent": 22, "third": "Si", "third_percent": 15, "fourth": null, "fourth_percent": 0}, "nominal_atomic_percent": {"Ga": 9.73, "O": 55.75, "Si": 6.64, "Zn": 27.88}, "method": "One cell of this glass, which learned potentials quenched from the melt and DFT then relaxed. One cell's values scatter about the glass's. Springs kept the hot anions from pairing. So fast a quench leaves more disorder than a real glass has, and the composition may really crystallise or unmix. VASP then calculated the cells in r²SCAN+rVV10 at one k-point, without spin. A cell counts as relaxed if no force is over 0.15 eV/Å. A learned potential proposes how the ions follow a strain or a field, and directions in which it slides are pinned. That can leave one cell's modulus a fifth too high. The moduli are Voigt's averages, an upper bound. Neighbours are counted within 1.32 times the cation's usual distance to its three nearest anions, and their means are over the cations. The mean bond length averages each kind of bond's median. The formation energy is from the elements' crystals and molecules, whose runs had their own cutoff and k-meshes, with no correction. The electrons' responses are plain r²SCAN's. The spectrum is of independent electrons on a finer mesh, with the empty bands raised by HSE06's shift. Tauc's line is fitted where α is 30,000 to 200,000 per cm, and no gap is given where it ends well below the cells' lowest transitions. The index is at 633 nm, from ε∞ in a finite field, with that spectrum's dispersion.", "check_against_measurements": {"summary": "Against measurements on dense films and bulk glasses of oxides and oxynitrides, this method's mean error, and its root-mean-square error in a change, were: density 1% low and 5% (45 cases); Young's modulus 18% low and 21% (29 cases); index 1% high and 3% (34 cases); dielectric constant κ 3% low and 37% (76 cases); Tauc gap 13% low and 23% (31 cases, and 1 with no value). Over amorphous materials of all sorts, they were 1% high and 2% for 50 bond lengths, and 1% high and 13% for 53 coordination numbers. No formation energy or thermal conductivity was compared.", "properties": {"density": {"bar": "met", "least_change_taken_as_resolved": "12%"}, "Young's modulus": {"bar": "missed, with an error in a change of 21% (23% among films), against a bar of 11% and 64% for predicting no change", "least_change_taken_as_resolved": "26%"}, "refractive index": {"bar": "missed, with an error in a change of 4.1% among films, against a bar of 3.5% and 19% for predicting no change", "least_change_taken_as_resolved": "7%"}, "dielectric constant κ": {"bar": "missed, with an error in a change of 37% (45% among films), against a bar of 15% and 90% for predicting no change", "least_change_taken_as_resolved": "57%"}, "mean bond length": {"bar": "missed, with an error in a change of 2.7% among films, against a bar of 2% and 22% for predicting no change", "least_change_taken_as_resolved": "4%"}, "mean coordination number": {"bar": "missed, with an error in a change of 13% (15% among films), against a bar of 10% and 69% for predicting no change", "least_change_taken_as_resolved": "17%"}}}, "atoms_in_the_cell": {"Ga": 10, "O": 58, "Si": 7, "Zn": 29}, "density_g_per_cm3": 4.772, "youngs_modulus_gpa": 86.545, "mean_coordination": 4.239, "mean_bond_length_angstrom": 1.915, "formation_energy_ev_per_atom": -1.942, "bulk_modulus_gpa": 91.022, "shear_modulus_gpa": 32.256, "failures": [], "structure_from_the_learned_potential": {"cubic_cell_side_angstrom": 10.92, "positions_angstrom": {"Ga": [[0.753, 1.75, 6.705], [10.416, 9.626, 2.438], [4.549, 6.075, 6.779], [1.385, 0.724, 3.639], [8.46, 8.548, 7.692], [9.853, 9.798, 10.412], [6.972, 10.455, 9.605], [8.321, 9.599, 4.399], [10.876, 9.612, 5.771], [4.276, 1.331, 4.676]], "O": [[1.473, 9.023, 6.636], [4.096, 7.788, 6.995], [10.636, 8.569, 0.801], [8.307, 6.324, 1.333], [2.344, 4.185, 0.991], [4.564, 10.631, 5.558], [1.156, 3.418, 6.039], [4.396, 2.541, 8.533], [4.267, 5.901, 2.082], [8.343, 6.306, 4.116], [7.117, 9.262, 0.159], [0.106, 2.056, 10.434], [8.72, 0.256, 9.704], [3.2, 0.957, 3.226], [3.606, 2.768, 5.574], [0.976, 4.31, 8.854], [8.679, 2.779, 4.025], [2.403, 4.876, 4.213], [4.846, 2.386, 1.054], [7.019, 10.576, 3.401], [5.872, 5.127, 10.891], [8.77, 5.156, 9.486], [1.259, 9.955, 2.849], [6.9, 0.801, 7.852], [6.977, 2.806, 10.125], [6.431, 7.608, 2.77], [9.442, 9.961, 6.973], [5.589, 0.544, 10.378], [1.081, 0.472, 5.451], [0.576, 2.036, 2.66], [1.697, 1.448, 8.284], [5.456, 5.585, 5.287], [10.12, 7.867, 5.313], [3.051, 4.961, 6.806], [5.824, 2.225, 4.324], [9.317, 3.526, 0.855], [8.276, 6.891, 6.877], [9.928, 2.184, 7.105], [3.557, 9.893, 8.935], [0.526, 10.441, 9.601], [1.834, 8.001, 10.173], [3.557, 5.333, 9.57], [9.85, 5.137, 5.916], [0.175, 6.119, 0.029], [4.926, 7.526, 10.208], [9.58, 10.773, 1.203], [8.828, 8.528, 2.828], [7.057, 9.065, 5.555], [1.752, 7.29, 1.852], [6.765, 9.164, 8.265], [2.449, 1.05, 10.803], [4.13, 9.569, 1.386], [3.956, 8.285, 4.113], [9.962, 10.349, 4.217], [5.724, 5.841, 8.284], [7.297, 1.436, 1.343], [7.236, 3.707, 6.861], [9.336, 8.328, 9.348]], "Si": [[0.899, 7.496, 0.497], [5.034, 5.928, 9.788], [2.594, 4.017, 5.507], [1.161, 1.017, 9.763], [6.157, 1.88, 0.242], [8.003, 7.098, 2.71], [9.191, 6.583, 5.511]], "Zn": [[1.682, 9.177, 8.499], [1.515, 2.513, 1.088], [4.955, 8.548, 8.456], [7.641, 5.302, 7.922], [2.973, 3.752, 8.407], [9.173, 6.803, 10.53], [7.713, 4.524, 0.192], [10.326, 4.038, 10.074], [2.392, 5.531, 2.482], [3.211, 9.027, 5.797], [9.87, 3.039, 2.643], [6.2, 10.476, 6.617], [3.824, 0.621, 1.389], [4.912, 6.505, 3.716], [8.901, 3.284, 5.827], [5.951, 3.773, 5.342], [7.318, 1.637, 3.363], [3.417, 8.983, 10.667], [1.844, 5.252, 10.369], [9.118, 1.634, 0.266], [8.866, 0.767, 7.758], [6.281, 2.633, 8.225], [5.728, 8.172, 1.016], [5.596, 9.313, 4.132], [4.434, 4.266, 1.165], [2.8, 8.772, 2.659], [3.922, 0.837, 9.065], [7.63, 10.334, 1.594], [0.193, 4.707, 7.221]]}}, "structure_relaxed_by_dft": {"cubic_cell_side_angstrom": 10.897, "positions_angstrom": {"Ga": [[0.769, 1.736, 6.701], [10.398, 9.599, 2.416], [4.61, 6.06, 6.767], [1.409, 0.697, 3.623], [8.389, 8.569, 7.596], [9.8, 9.771, 10.361], [6.95, 10.472, 9.566], [8.323, 9.534, 4.389], [10.845, 9.623, 5.749], [4.265, 1.311, 4.704]], "O": [[1.43, 8.949, 6.613], [4.089, 7.754, 6.979], [10.588, 8.54, 0.769], [8.323, 6.298, 1.298], [2.294, 4.19, 1.017], [4.456, 10.599, 5.642], [1.249, 3.384, 6.048], [4.37, 2.482, 8.324], [4.203, 5.849, 2.145], [8.335, 6.265, 4.076], [7.138, 9.247, 0.128], [0.126, 2.046, 10.406], [8.705, 0.3, 9.69], [3.241, 0.894, 3.224], [3.695, 3.014, 5.156], [1.001, 4.291, 8.827], [8.617, 2.826, 3.986], [2.152, 5.175, 4.334], [4.814, 2.39, 1.094], [6.986, 10.497, 3.386], [5.887, 5.161, 0.045], [8.769, 5.121, 9.465], [1.271, 9.91, 2.828], [6.892, 0.826, 7.872], [6.915, 2.823, 10.122], [6.426, 7.567, 2.738], [9.423, 10.003, 6.954], [5.544, 0.554, 10.371], [1.114, 0.456, 5.446], [0.604, 2.042, 2.683], [1.72, 1.408, 8.273], [5.503, 5.552, 5.264], [10.011, 7.912, 5.26], [3.113, 4.946, 6.803], [5.992, 1.928, 4.727], [9.309, 3.502, 0.86], [8.238, 6.871, 6.833], [9.931, 2.242, 7.085], [3.523, 9.849, 8.917], [0.53, 10.392, 9.591], [1.818, 7.928, 10.127], [3.594, 5.235, 9.603], [9.859, 5.14, 5.884], [0.154, 6.075, 0.023], [4.891, 7.506, 10.196], [9.56, 10.757, 1.197], [8.815, 8.496, 2.801], [7.058, 9.088, 5.598], [1.722, 7.272, 1.839], [6.723, 9.168, 8.244], [2.456, 1.03, 10.797], [4.138, 9.512, 1.37], [3.966, 8.274, 4.113], [9.941, 10.362, 4.183], [5.746, 5.825, 8.303], [7.258, 1.435, 1.374], [7.226, 3.718, 6.861], [9.302, 8.316, 9.256]], "Si": [[0.869, 7.459, 0.486], [5.045, 5.907, 9.802], [2.576, 4.145, 5.448], [1.173, 0.985, 9.753], [6.121, 1.885, 0.272], [7.996, 7.061, 2.674], [9.16, 6.566, 5.476]], "Zn": [[1.653, 9.11, 8.471], [1.508, 2.501, 1.079], [4.942, 8.529, 8.435], [7.661, 5.297, 7.904], [2.957, 3.718, 8.378], [9.133, 6.805, 10.448], [7.711, 4.513, 0.217], [10.328, 4.027, 10.069], [2.322, 5.505, 2.518], [3.174, 8.979, 5.798], [9.867, 3.03, 2.648], [6.166, 10.562, 6.578], [3.827, 0.58, 1.365], [4.929, 6.505, 3.721], [8.843, 3.294, 5.794], [5.87, 3.703, 5.363], [7.296, 1.594, 3.398], [3.382, 8.932, 10.642], [1.854, 5.263, 10.335], [9.12, 1.623, 0.294], [8.857, 0.831, 7.751], [6.28, 2.664, 8.216], [5.739, 8.18, 0.998], [5.573, 9.315, 4.164], [4.382, 4.263, 1.166], [2.808, 8.707, 2.649], [3.917, 0.805, 8.956], [7.614, 10.301, 1.592], [0.188, 4.655, 7.198]]}}, "run_times": ["melt and quench on the learned potential PET-MAD-S 1.6 (with VASP's single points, to correct its pressure), 6 runs (99 to 104 atoms): 1,825 to 3,455 s each on 16 vCPUs (AMD EPYC, Intel Xeon).", "r²SCAN+rVV10 relaxation in VASP, 6 runs (99 to 104 atoms): 599 to 2,680 s each on 16 vCPUs (AMD EPYC, Intel Xeon).", "r²SCAN response to a field in VASP, 4 runs (99 to 104 atoms): 1,717 to 2,272 s each on 16 vCPUs (AMD EPYC).", "r²SCAN+rVV10 force constants in VASP, 4 runs (99 to 104 atoms): 1,226 to 1,781 s each on 16 vCPUs (AMD EPYC, Intel Xeon).", "r²SCAN+rVV10 elastic constants in VASP, 6 runs (99 to 104 atoms): 1,731 to 3,459 s each on 16 vCPUs (AMD EPYC, Intel Xeon).", "HSE06 levels in VASP, 4 runs (99 to 104 atoms): 216 to 460 s each on 16 vCPUs (AMD EPYC).", "r²SCAN optical spectrum in VASP, 4 runs (99 to 104 atoms): 1,358 to 2,178 s each on 16 vCPUs (AMD EPYC)."]}